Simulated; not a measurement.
{"step": "a step that breaks O115–Al160, Al132–O249, Al144–O186, Al164–O209 and O186–H254 and forms O115–H254, Al131–O186, Al146–O209, Al160–O233, Al162–O183 and Al176–O207, which the search gave in place of O–H → H on another O, sought towards the channel's middle, in a cell of charge +1", "site": "one of the stack's own O atoms", "place": "5.3 Å into the amorphous Al₂O₃ from interface 2, ZnO(11-20) over amorphous Al₂O₃", "stack": "amorphous Al₂O₃ on ZnO(11-20)", "model": "The clean cell has 253 atoms and is 11.2 × 10.4 Å in the plane. It repeats 13 Å of ZnO and 12 Å of amorphous Al₂O₃, with no vacuum. The periodic stack has 13 Å of ZnO(11-20), at its own lattice, and 12 Å of amorphous Al₂O₃, with two abrupt interfaces and no hydrogen. The glass was melted and quenched between the crystal's faces, with springs to keep the crystal whole, on the learned potential NEP89, and then annealed on the learned potential PET-MAD, while a restraint kept the layers from polarising along the normal. This one was chosen from 8 that r²SCAN relaxed, by their energies, gaps, built-in fields and odd coordinations. r²SCAN aged it by keeping whichever of 210 local disturbances lowered it without ordering the glass further, and relaxed its atoms and its period. One that lowered it by 0.3 eV, at rough settings, wasn't kept. It is one model of many possible local structures. The disorder of so small a cell leaves a built-in field of about 0.7 V/nm in the film, in HSE06, which shifts its levels with depth.", "method": "Plane-wave PAW DFT in our DFT code, with waves that fade out about a cutoff of 510 eV and end at 561, the one k-point (¼, ¼, ¼) and 0.01 eV of Gaussian smearing. A model of springs sketched routes for this step, with its possible partners and the sides from which they meet. PET-MAD and another learned potential followed those, and proposed 2 routes. The meta-GGA r²SCAN took a single point at each one's top, and relaxed the ends of each, with all atoms free in a fixed lattice. It ran a climbing-image nudged elastic band of five inner images on 1 of them. That path dipped under an end, so it was run again from the dip. The screened hybrid HSE06 then relaxed that route's ends and band again. The values in the double range-separated hybrid HISS are single points on HSE06's structures. A charge's periodic images are removed by this study's own solution of Komsa and Pasquarello's model for layered dielectrics. A band edge is the bulk's in the same functional, lined up by the potential in its layer. Every functional's start, top and end were solved with a search for lower electronic states. This is one step at one site of one model, and another mechanism can be lower. The energies have no vibrations, tunnelling or temperature.", "known_errors": "Against 10 measured activation energies of H₂'s reaction with dangling bonds and of the H's loss, with zero-point terms, HSE06 was 0.35 eV off on average (16% of their size). That missed our marks, but beat predicting no change between like cases. The others' mean misses were: HISS 0.36 eV (17%), r²SCAN 0.39 eV (18%). At the Si and Ge of a channel, its barriers counted from H₂ in the gas were on average 0.33 eV too low (21%), and its energies to free an H atom 0.48 eV too high (18%). Some of the measured barriers count from H₂ dissolved in the oxide, which could move that first error by 0.1 eV (6%) either way. Those are all in Si, SiGe, SiC or SiO₂, and no other material's, passivant's or step's energy was checked. In 162 cases drawn at random, a wider search from another seed found a top over 0.1 eV lower in r²SCAN for 11, by up to 1.05 eV (65% of its barrier). In 124 cases, VASP's r²SCAN barrier on the same structures differed by 0.01 eV on average (0.9%).", "notes": ["The path was begun for the named step, so a more direct one between these ends can be much lower.", "In HSE06 and r²SCAN the step between the relaxed ends differs from its name, as O186–H254 also breaks and O230–H254 is parted at both ends.", "The two paths differ in whether Al136–O188 changes, so some of the functionals' spread may come from that.", "HSE06's band came to another top than r²SCAN's, with an atom over 0.7 Å away. So their barriers differ by the route as well as by the functional, and the top's vibrations aren't those of HSE06's."], "conventions": "The reaction energy is the end's less the start's. Each is this route's own local minimum, with the reactants or the products side by side, and their lowest form can lie well under it. Atoms keep their numbers in the clean stack, but for added ones and the site's own H, which follow those, and z runs across the layers. Each near atom is given in one periodic image, so a bond may cross the cell's edge. An IAO charge is an atom's charge in our DFT code's intrinsic atomic orbitals. This thin cell's gap is wider than the bulk's, so it can hold a carrier on atoms that it would leave in a thick layer.", "bonds_in_HSE06": {"broken": ["O115–Al160", "Al132–O249", "Al144–O186", "Al164–O209", "O186–H254"], "formed": ["O115–H254", "Al131–O186", "Al146–O209", "Al160–O233", "Al162–O183", "Al176–O207"]}, "barrier_eV": {"HSE06": 1.35, "HISS": 1.48, "r²SCAN": 2.74}, "reverse_barrier_eV": {"HSE06": 0.12, "HISS": 0.14, "r²SCAN": 1.38}, "reaction_energy_eV": {"HSE06": 1.24, "HISS": 1.35, "r²SCAN": 1.35}, "agreement_of_the_functionals": {"all_give_the_reaction_energy_one_sign": true}, "paths": {"HSE06": {"distance_along_it_angstrom": [0.0, 1.48, 2.83, 4.17, 5.6, 7.11, 7.64], "uncorrected_energy_eV": [0.0, 0.21, 0.18, 0.57, 0.72, 1.33, 1.21], "lengths_angstrom": {"O115–Al160": [1.87, 1.88, 1.89, 2.95, 3.07, 3.48, 3.38], "O115–H254": [3.32, 3.13, 3.06, 2.97, 2.85, 1.19, 1.0], "Al131–O186": [2.87, 2.41, 1.99, 1.97, 1.97, 1.97, 1.88], "Al132–O249": [2.01, 2.0, 2.03, 2.0, 3.35, 3.36, 3.42], "Al144–O186": [2.01, 2.31, 3.3, 3.24, 3.38, 3.54, 3.57], "Al146–O209": [2.74, 2.62, 2.14, 2.17, 2.03, 1.99, 2.0], "Al160–O233": [3.2, 3.19, 3.19, 1.95, 1.93, 1.89, 1.89], "Al162–O183": [2.6, 2.53, 2.38, 2.15, 2.16, 2.2, 2.21], "Al164–O209": [1.92, 1.95, 2.11, 2.08, 2.35, 2.39, 2.37], "Al176–O207": [2.61, 2.36, 2.14, 2.09, 2.08, 2.07, 2.08], "O186–H254": [0.98, 0.96, 0.95, 0.95, 0.95, 1.3, 1.77], "O230–H254": [3.36, 2.49, 2.77, 2.6, 3.09, 2.8, 2.69]}}, "r²SCAN": {"distance_along_it_angstrom": [0.0, 1.51, 2.94, 4.47, 6.12, 7.6, 9.14], "uncorrected_energy_eV": [0.0, 0.54, 0.62, 1.35, 2.68, 1.51, 1.31], "lengths_angstrom": {"O115–Al160": [1.88, 2.21, 2.93, 3.02, 3.46, 3.41, 3.38], "O115–H254": [3.31, 3.3, 2.93, 2.73, 1.33, 1.02, 1.01], "Al131–O186": [2.89, 2.64, 2.16, 2.02, 1.89, 1.9, 1.89], "Al132–O249": [2.02, 1.98, 1.99, 1.86, 2.03, 2.19, 3.4], "Al136–O188": [2.2, 2.25, 2.56, 2.72, 2.74, 2.71, 2.56], "Al144–O186": [2.01, 2.1, 2.87, 3.44, 3.67, 3.49, 3.52], "Al146–O209": [2.74, 2.71, 2.52, 2.61, 2.54, 2.12, 2.02], "Al160–O233": [3.18, 2.52, 1.95, 1.93, 1.89, 1.89, 1.89], "Al162–O183": [2.57, 2.34, 2.13, 2.19, 2.28, 2.24, 2.19], "Al164–O209": [1.92, 1.93, 1.97, 1.97, 1.96, 2.06, 2.32], "Al176–O207": [2.68, 2.56, 2.11, 2.04, 2.06, 2.06, 2.09], "O186–H254": [0.98, 0.96, 0.96, 1.28, 2.27, 1.72, 1.77], "O230–H254": [3.34, 2.5, 2.32, 1.19, 1.22, 2.51, 2.68]}}}, "hydrogen's_vibrations_in_r²SCAN": {"moving_atoms_with_all_others_held": ["H254"], "harmonic_modes_per_cm": {"start": [747, 1061, 3386], "top": ["1229i", 1160, 1775], "end": [796, 1290, 2924]}, "zero_point_energy_to_add_eV": {"barrier": {"H": -0.14, "D": -0.099}, "reverse_barrier": {"H": -0.129, "D": -0.091}, "reaction_energy": {"H": -0.011, "D": -0.008}}}, "rates": {"about": "Estimates as (kT/h) exp(−barrier/kT), with any zero-point term above, and with no entropy or tunnelling. They are for atoms that already lie as at that end, so the supply of a reactant isn't in them. A barrier under 0.15 eV has none, nor has a path with no top between its ends, or an end that is held or that lies over a dip. The isotope ratio is from the harmonic partition functions of the modes above. An error of 0.1 eV is a factor of 18 at 125 °C, and of 6 at 400 °C.", "forward at 125 °C": {"log10_per_second": {"HSE06": -2.4, "HISS": -4.0, "r²SCAN": -20.0}, "rate_over_that_with_D_for_every_moving_H": 3.6}, "forward at 400 °C": {"log10_per_second": {"HSE06": 4.1, "HISS": 3.1, "r²SCAN": -6.3}, "rate_over_that_with_D_for_every_moving_H": 2.3}, "reverse at 125 °C": {"log10_per_second": {"r²SCAN": -2.9}, "rate_over_that_with_D_for_every_moving_H": 3.2}, "reverse at 400 °C": {"log10_per_second": {"r²SCAN": 3.8}, "rate_over_that_with_D_for_every_moving_H": 2.1}}, "electrons_in_HSE06": {"gap of ZnO, eV": 2.52, "start": {"iao_charges": {"H254": 0.4, "O115": -0.89, "O230": -0.91}}, "top": {"iao_charges": {"H254": 0.37, "O115": -0.85, "O230": -0.9}}, "end": {"iao_charges": {"H254": 0.39, "O115": -0.79, "O230": -0.9}}}, "ends_in_HSE06": {"start": [{"atom": "H254", "bonds_angstrom": {"O186": 0.975}}, {"atom": "O115", "bonds_angstrom": {"Al129": 1.812, "Al158": 1.82, "Al160": 1.874}, "bond_angles_degrees": [118.6, 119.6, 121.6]}, {"atom": "O230", "bonds_angstrom": {"Al129": 1.739, "Al167": 1.75, "Al132": 1.93}, "bond_angles_degrees": [95.6, 109.6, 137.4]}], "end": [{"atom": "H254", "bonds_angstrom": {"O115": 1.001}}, {"atom": "O115", "bonds_angstrom": {"H254": 1.001, "Al129": 1.852, "Al158": 1.878}, "bond_angles_degrees": [89.9, 104.6, 140.5]}, {"atom": "O230", "bonds_angstrom": {"Al129": 1.776, "Al132": 1.796, "Al167": 1.805}, "bond_angles_degrees": [105.3, 120.7, 132.7]}]}, "near_atoms_in_HSE06_angstrom": {"start": {"H254": [0.47, -1.78, 0.77], "O115": [-0.15, 1.46, 1.2], "O186": [0.14, -1.95, -0.13], "Al158": [-1.15, 1.66, -0.31], "Al139": [-1.61, -1.43, -0.22], "Al129": [1.66, 1.61, 1.16], "O119": [-0.21, 1.49, -1.77], "O253": [-2.23, 0.23, -0.22], "O230": [2.33, 0.83, -0.24], "Al131": [-0.86, -2.3, -2.8], "O217": [-2.18, -2.33, 1.09], "O213": [2.53, 0.84, 2.48], "Al167": [3.5, -0.42, -0.58], "O125": [1.31, -1.96, 2.61], "O219": [2.37, 1.4, -2.62], "O215": [3.1, -1.81, -1.63], "O223": [-1.9, 3.15, -0.97], "O249": [2.13, 3.21, 0.59], "Al132": [2.84, 2.46, -1.14], "Al160": [-0.99, 1.26, 2.86], "O242": [4.04, -1.02, 1.0], "O205": [0.11, -4.13, 1.47], "Al144": [0.36, -3.94, -0.33], "Al146": [-4.03, 0.2, -0.63], "O247": [-0.83, 3.14, 3.24], "O209": [4.7, 0.11, -1.8], "O220": [2.93, 3.97, -2.1], "O116": [4.6, 2.36, -0.81], "O233": [-2.2, 0.97, 5.8], "O207": [-1.83, 4.53, -3.5], "Al164": [5.44, 1.81, -2.31], "Al162": [-3.31, -3.65, 4.38], "O183": [-3.5, 4.2, 4.06], "Al176": [-2.22, 3.94, -6.02]}, "top, those over 0.1 Å from the start": {"H254": [0.0, 0.0, 0.0], "O115": [-0.05, 1.04, 0.58], "O186": [-0.35, -0.98, -0.77], "Al158": [-1.32, 1.52, -0.63], "Al139": [-1.99, -1.19, -0.23], "O119": [-0.34, 1.49, -2.11], "O253": [-2.68, 0.41, -0.28], "O230": [2.59, 1.05, -0.19], "Al131": [-0.77, -2.11, -2.33], "O217": [-2.12, -2.24, 1.08], "O213": [2.34, 0.68, 2.5], "Al167": [3.51, -0.46, -0.47], "O125": [1.17, -2.04, 2.75], "O219": [2.43, 1.12, -2.73], "O215": [3.05, -1.72, -1.62], "O223": [-1.98, 3.1, -1.17], "O249": [1.72, 3.27, 1.41], "Al132": [3.07, 2.2, -1.47], "Al160": [-1.53, 1.11, 3.73], "O242": [3.91, -1.16, 1.08], "O205": [-0.03, -4.08, 1.32], "Al144": [0.35, -4.43, -0.37], "Al146": [-4.53, 0.15, -0.75], "O247": [-1.04, 2.96, 3.45], "O209": [4.87, -0.01, -1.56], "O220": [2.85, 3.8, -2.12], "O116": [4.76, 2.41, -1.01], "O233": [-2.13, 0.95, 5.52], "O207": [-1.74, 4.6, -3.77], "Al164": [5.63, 2.05, -2.49], "Al162": [-3.44, -3.93, 4.28], "O183": [-3.6, 4.33, 3.97], "Al176": [-2.09, 4.05, -5.73]}, "end, those over 0.1 Å from the start": {"H254": [0.07, 0.21, 0.32], "O115": [-0.06, 1.13, 0.69], "O186": [-0.39, -0.98, -0.91], "Al158": [-1.32, 1.49, -0.65], "Al139": [-1.98, -1.2, -0.29], "O119": [-0.28, 1.52, -2.08], "O253": [-2.68, 0.4, -0.27], "O230": [2.56, 1.07, -0.17], "Al131": [-0.78, -2.11, -2.36], "O217": [-2.11, -2.22, 1.06], "O213": [2.37, 0.7, 2.52], "Al167": [3.49, -0.45, -0.48], "O125": [1.17, -2.02, 2.73], "O219": [2.44, 1.1, -2.72], "O215": [3.03, -1.71, -1.62], "O223": [-1.99, 3.07, -1.17], "O249": [1.73, 3.33, 1.46], "Al132": [3.07, 2.2, -1.48], "Al160": [-1.53, 1.12, 3.73], "O242": [3.89, -1.15, 1.08], "O205": [-0.03, -4.06, 1.31], "Al144": [0.35, -4.43, -0.38], "Al146": [-4.53, 0.14, -0.75], "O247": [-1.03, 2.97, 3.44], "O209": [4.86, -0.01, -1.57], "O220": [2.85, 3.8, -2.12], "O116": [4.75, 2.41, -1.01], "O233": [-2.12, 0.96, 5.51], "O207": [-1.74, 4.58, -3.77], "Al164": [5.62, 2.03, -2.49], "Al162": [-3.43, -3.91, 4.27], "O183": [-3.6, 4.33, 3.96], "Al176": [-2.1, 4.05, -5.75]}}, "run_times": ["r²SCAN relaxation in our DFT code (253 atoms): 73 s on 16 vCPUs (AMD EPYC).", "r²SCAN single point with a search for lower states in our DFT code, 4 runs (253 to 254 atoms): 106 to 362 s each on 16 vCPUs (AMD EPYC, Intel Xeon).", "sketches of the reaction's routes from a model of springs: 5 s on 2 vCPUs (AMD EPYC).", "searches for saddles and their ends with a learned potential, and not DFT (254 atoms): 13 s on one shared H100.", "r²SCAN single point in our DFT code, 2 runs (254 atoms): 84 to 91 s each on 16 vCPUs (AMD EPYC 9755, Intel Xeon).", "r²SCAN relaxation of a reaction's end in our DFT code, 6 runs (254 atoms): 79 to 234 s each on 16 vCPUs (AMD EPYC, Intel Xeon, Intel Xeon 6975P-C, Intel Xeon Platinum 8488C).", "search of the reaction's routes with the learned potential PET-MAD (254 atoms): 493 s on 16 vCPUs (AMD EPYC).", "r²SCAN elastic band in our DFT code, 2 runs (254 atoms): 766 to 1,859 s each on 16 vCPUs (AMD EPYC, Intel Xeon).", "HSE06 relaxation in our DFT code (253 atoms): 286 s on 16 vCPUs (AMD EPYC).", "HSE06 single point with a search for lower states in our DFT code (253 atoms): 45 s on one H200.", "HSE06 relaxation of a reaction's end in our DFT code, 2 runs (254 atoms): 239 to 713 s each on 16 vCPUs (AMD EPYC, Intel Xeon).", "HSE06 elastic band in our DFT code (254 atoms): 2,540 s on 32 vCPUs (AMD EPYC).", "HSE06 single point with a search for lower states in our DFT code, 3 runs (254 atoms): 651 to 1,046 s each on 32 vCPUs (AMD EPYC, Intel Xeon).", "HISS single point with a search for lower states in our DFT code, 3 runs (254 atoms): 711 to 1,779 s each on 32 vCPUs (Intel Xeon).", "HISS single point with a search for lower states in our DFT code (253 atoms): 56 s on one H200.", "r²SCAN displacements of hydrogen in our DFT code, 3 runs (254 atoms): 164 to 271 s each on 16 vCPUs (AMD EPYC, Intel Xeon)."]}